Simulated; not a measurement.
{"formula": "C10H10Cl2N2", "space_group": "P-1", "property": "relaxed structure and formation energy", "method": {"name": "r²SCAN+rVV10", "program": "dft", "known_error": "On molecular and organic crystals with hydrogen in our tests, none with a Hubbard U, it put 14 formation energies 0.1 eV per atom below their measured enthalpies, and made volumes 5% too small, on average. Its competing phases and elements may have used any of our builds. Put on one zero, their energies agreed within 0.13 meV per atom in nine of ten, but about one magnetic run in fifty ended in another state."}, "notes": ["The hull is built from a list of measured and predicted phases of these elements, in the same method. Most of those were relaxed by a learned potential and then loosely by DFT, which in a few left the potential's cell as it was.", "The formation energy leaves out zero-point energy, which matters with so much hydrogen.", "The cohesive energy is relative to free atoms, and not to free molecules.", "An organic compound can lie far above the hull and still keep, since its bonds change only over high barriers.", "The groups are judged by their atoms' distances, and leave out bonds to metals.", "A label such as C1 counts that element's sites, in the structure's order.", "The formation energy is relative to graphite, H₂ molecules, N₂ molecules and Cl₂ molecules.", "In a crystal of molecules, the gap in r²SCAN+rVV10 was typically 35 to 45% narrower than by G₀W₀ in our tests."], "values": {"formation_energy_eV_per_atom": -0.093, "energy_above_hull_meV_per_atom": 287, "cohesive_energy_eV_per_atom": 4.79, "band_gap_eV": 3.76, "gap_is_direct": false, "least_direct_gap_eV": 3.8, "density_g_per_cm3": 1.5, "volume_Å3_per_atom": 10.58, "magnetic_order": "none", "covalent_groups_of_non_metals_per_formula_unit": {"C10H10Cl2N2": 1}, "dimensions_of_bonding": 0, "is_polar": false, "nearest_neighbours_Å": {"C–H": 1.08, "C–N": 1.31, "C–C": 1.39, "C–Cl": 1.73}, "neighbours": {"C1 and C6": "1 N at 1.37 to 1.38 Å and 2 C at 1.39 to 1.41 Å", "C2 and C5": "2 C at 1.39 to 1.41 Å (121 to 122° apart) and 1 Cl at 1.73 Å", "C3 and C9": "1 H at 1.08 to 1.09 Å and 2 C at 1.39 Å (C–C–C 116 to 117°)", "C4": "1 H at 1.08 Å and 2 N at 1.31 and 1.36 Å (N–C–N 114°)", "C7": "2 H at 1.09 and 1.10 Å (107° apart) and 2 C at 1.52 Å (C–C–C 111°)", "C8": "2 H at 1.09 Å (107° apart), 1 N at 1.45 Å and 1 C at 1.52 Å (N–C–C 113°)", "C10": "3 H at 1.09 Å and 1 C at 1.52 Å", "H1, H2, H3, H4, H5, H6, H7, H8, H9 and H10": "1 C at 1.08 to 1.10 Å", "N1": "3 C (1 at 1.36, 1 at 1.37 and 1 at 1.45 Å)", "N2": "2 C at 1.31 and 1.38 Å (104° apart)", "Cl1 and Cl2": "1 C at 1.73 Å"}, "lowest_mixture_of_other_formulas": [{"formula": "NH4Cl", "space_group": "P-43m", "share_of_atoms": 0.5, "formation_energy_eV_per_atom": -0.706, "structure_is_from": "the Materials Project"}, {"formula": "C", "share_of_atoms": 0.396}, {"formula": "CH4", "space_group": "I-43m", "share_of_atoms": 0.104, "formation_energy_eV_per_atom": -0.258, "structure_is_from": "the Materials Project"}], "energy_above_that_mixture_meV_per_atom": 287}, "measured": ["Measured at 297 K: a = 6.234 Å, b = 9.452 Å, c = 9.801 Å, α = 104.21°, β = 91.14° and γ = 101.85° (Acta Crystallographica E, 2004; COD 2204185). The relaxed volume is 7.1% smaller. In the measured cell, the relaxed fractional coordinates put every atom but H within 0.19 Å of its measured place, and every H within 0.36 Å. A measured place of H is often rough, above all where it was found with X-rays, which hardly see H and put it too near the atom that it is bonded to.", "Measured: volume 11.38 Å³/atom (297 K, diffraction)."], "structure": {"cell": {"a": 6.06, "b": 9.324, "c": 9.714, "alpha": 107.94, "beta": 91.24, "gamma": 102.45}, "sites": [["C", "2i", -0.0036, 0.5005, 0.2084], ["C", "2i", 0.0115, 0.246, 0.7857], ["C", "2i", 0.1156, 0.3799, 0.7565], ["C", "2i", 0.116, 0.287, 0.1691], ["C", "2i", 0.1935, 0.7649, 0.1482], ["C", "2i", 0.2059, 0.5119, 0.1468], ["C", "2i", 0.2513, 0.6814, 0.5654], ["C", "2i", 0.2628, 0.7189, 0.7297], ["C", "2i", 0.3048, 0.645, 0.1136], ["C", "2i", 0.4641, 0.7702, 0.521], ["H", "2i", 0.1124, 0.1695, 0.1659], ["H", "2i", 0.1013, 0.7123, 0.5285], ["H", "2i", 0.2288, 0.5563, 0.5129], ["H", "2i", 0.2765, 0.3885, 0.7097], ["H", "2i", 0.288, 0.8436, 0.7821], ["H", "2i", 0.4052, 0.6841, 0.7709], ["H", "2i", 0.3837, 0.261, 0.446], ["H", "2i", 0.4597, 0.6546, 0.0595], ["H", "2i", 0.454, 0.7468, 0.4037], ["H", "2i", 0.4875, 0.8953, 0.5722], ["N", "2i", 0.0574, 0.6458, 0.7796], ["N", "2i", 0.2774, 0.3763, 0.1244], ["Cl", "2i", 0.1408, 0.0915, 0.7404], ["Cl", "2i", 0.3105, 0.9302, 0.1044]], "relaxed_in": "r²SCAN+rVV10", "before_relaxation": {"source": "a measured one from the Crystallography Open Database", "space_group": "P-1", "cell": {"a": 6.234, "b": 9.452, "c": 9.801, "alpha": 104.21, "beta": 91.14, "gamma": 101.85}, "sites": [["C", "2i", 0.0033, 0.4932, 0.2048], ["C", "2i", 0.0041, 0.2589, 0.7915], ["C", "2i", 0.1058, 0.3909, 0.763], ["C", "2i", 0.1195, 0.2852, 0.1686], ["C", "2i", 0.1981, 0.7564, 0.1474], ["C", "2i", 0.207, 0.5075, 0.1469], ["C", "2i", 0.248, 0.6922, 0.5736], ["C", "2i", 0.2521, 0.7248, 0.7318], ["C", "2i", 0.305, 0.64, 0.1154], ["C", "2i", 0.457, 0.7665, 0.5254], ["H", "2i", 0.108, 0.186, 0.164], ["H", "2i", 0.1265, 0.7264, 0.5386], ["H", "2i", 0.2236, 0.585, 0.5343], ["H", "2i", 0.23, 0.395, 0.728], ["H", "2i", 0.273, 0.829, 0.783], ["H", "2i", 0.369, 0.694, 0.768], ["H", "2i", 0.4227, 0.2689, 0.4421], ["H", "2i", 0.434, 0.654, 0.08], ["H", "2i", 0.4476, 0.7435, 0.4242], ["H", "2i", 0.4807, 0.8728, 0.5631], ["N", "2i", 0.0513, 0.6519, 0.7826], ["N", "2i", 0.2772, 0.3737, 0.125], ["Cl", "2i", 0.1328, 0.1089, 0.7499], ["Cl", "2i", 0.3164, 0.9234, 0.1077]]}}, "notes_on_the_results": {"notes": ["DFT reaches this structure both by itself and after a learned potential has taken the relaxation's first steps. No distortion of lower symmetry was looked for, except any that an order of spins or orbitals brings, so the crystal may be unstable against one.", "Its volume ends 7% smaller than in the measured structure from which it began. The calculation leaves out thermal and zero-point expansion.", "The strongest bonds, judged by their lengths, form separate C₁₀H₁₀N₂Cl₂ groups, and the shortest contact between those is H–H at 2.36 Å. Between atoms other than H it is C–C at 3.32 Å.", "Another structure of this formula, a measured one (COD 7114911) in space group C2/c, made of separate Cl and C₁₀H₁₀N₂ groups, lies 65 meV per atom below the crystal. That structure has a formation energy of −0.158 eV per atom and 10.1 Å³ per atom, and is listed with 48 atoms in its primitive cell. On its own mesh of k-points, that structure's gap is 2.1 eV in r²SCAN+rVV10.", "No moments survive from a start with parallel spins.", "The band gap is indirect, from Γ to a point near k = (−0.52, 0.03, 0.29). The least direct gap lies at a point near k = (0.48, −0.52, 0.11). Here k is in the reciprocal axes of the conventional cell."]}, "run_times": {"relaxation_and_ground_state": ["The learned potential PET-MAD, first guess at the structure, which DFT may not use (48 atoms): 29 s on 4 vCPUs (AMD EPYC).", "r²SCAN+rVV10 single point, 2 runs (48 atoms, 20 k-points, spin-polarised): 17 to 18 s each on 16 vCPUs (AMD EPYC).", "r²SCAN+rVV10 relaxation, 5 runs (48 atoms): from 10 s (24 k-points, 2 steps) to 30 s (20 k-points, 15 steps) on 16 vCPUs (AMD EPYC), summing to 1.7 min.", "r²SCAN+rVV10 single point with band energies, 3 runs (48 atoms, 24 k-points): from 12 s (bands at 47 k-points) to 18 s (bands at 85 k-points) on 16 vCPUs (AMD EPYC), summing to 42 s.", "Together these used 50 vCPU-minutes."]}}